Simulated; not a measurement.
{"subject": "A step of wet etching: the Si–H bond of SiH(NH₂)₂–H, attacked in water by F⁻, with 3 further water molecules", "context": "The cluster is a free molecule that stands for one site of hydrogen-rich nitride or polysilazane, with no lattice to hold it. The etchant is met in ammonium fluoride and buffered HF. Clusters and etchants are crossed systematically, so this needn't be a workable etch, and one step's rate isn't a film's etch rate.", "cluster_smiles": "N[SiH:1](N)[H:2]", "etchant_smiles": "[F-:3]", "numbered_atoms": "1 is the centre, 2 leaves it, and 3 or an atom like it attacks. Protons on N, O, S and halogens are free to move, so the names are of the starting forms.", "total_charge": -1, "method": {"search": "A learned potential (OrbMol-v2), with a correction for the solvent that we fitted to DFT, searched at random for the complexes, intermediates and saddles, with protons passing directly or by way of the other molecules. It kept only paths on which the named etchant breaks the named bond, though a water may bind the centre too, and which leave the cluster's other bonds whole. So an attack by another of the molecules, on another bond or on a capping group may be faster. Most of that search ran on a quicker network that we taught to copy the potential, which then refined the lowest. All structures are closed shells, so no path by way of radicals, or of the solid's own electrons and holes, was searched.", "structures_and_vibrations": "B3LYP-D4 in PySCF, in a C-PCM continuum of water with SMD's radii (but at least 2 Å for metals), then converged the lowest candidates, followed each saddle downhill to both its ends by relaxations in short steps, and gave the vibrations, by differences of its forces. Its basis is def2-SVP on H to F, and def2-TZVP on heavier atoms without the main groups' f functions, with diffuse functions on N, chalcogens and halogens. Every structure, vibration and energy here is from DFT or beyond. ", "energies": "Final energies are single points by PySCF, in the def2-TZVPD basis with density fitting, in SMD's continuum of water at 25 °C, with SMD18's radii for Br and I and at least 2 Å for each metal. Elements past Kr have def2's scalar-relativistic core potentials, and there is no other relativity, no spin–orbit coupling and no counterpoise correction. The second continuum is C-PCM, with 1.2 times the van der Waals radii (1.32 Å for H, and at least 2.4 Å for metals) and no surface tensions. The values in a vacuum are on the same structures. There most ions with two or more negative charges don't bind their last electrons, which only the basis holds in. CCSD(T) is a composite estimate of its basis limit in a vacuum, with ωB97M-V's solvation energy added: Hartree–Fock in quadruple zeta, MP2's correlation extrapolated from triple and quadruple zeta (both by PySCF), and Psi4's DLPNO-CCSD(T) less its local MP2 in triple zeta, with its normal cut-offs, but for a tight one on pairs and looser ones on triples. The bases are jun-cc-pV(n+d)Z for H, B to F and Al to Cl, cc-pwCVnZ for the d block, and aug-cc-pwCVnZ less its highest diffuse shell for the heavier p block, with core potentials from Cu on. The d block's outer cores and the heavier p block's d shells are correlated, and other cores are frozen. On 14 small reactions of ours, the local approximation was 0.014 eV (0.6% of their mean size) from canonical CCSD(T) on average, and at most 0.04 eV (3%), and bound every complex a little too weakly.", "charges_and_bond_orders": "Charges, Wiberg's bond orders (both in intrinsic atomic orbitals) and frontier levels are ωB97M-V's in SMD. Atoms are numbered by their lines in that point's own structure, and angles are in degrees.", "free_energies": "A free energy adds to each method's energy the zero-point and thermal terms of a rigid rotor and harmonic oscillator, with Grimme's free-rotor entropy for soft modes, at 1 mol/L. Each state is the lowest arrangement that was found for it, with no symmetry number or entropy of conformers, so values are for one bond. Changes of conformer and of hydrogen bonds, the moves of protons away from an intermediate's centre or within the reactants' and products' complexes, and a metal's uptake of water are all taken to be fast.", "barriers_and_rates": "The barrier is the largest rise in free energy along the path, from the separate reactants, their complex, or any intermediate that is reached before that rise's top. B3LYP-D4, with estimated thermal terms, judges which minima off the path are so reached. But where such a minimum seemed deep enough to raise the barrier, and its way in lay within about 30 kJ/mol of that top, ωB97M-V at 25 °C settles it for all methods. Every method's barrier is along the path that is lowest by ωB97M-V, which needn't be its own lowest. Rates are Eyring's, with no tunnelling or recrossing. The continuum is that of pure water at 25 °C at every temperature, which is a rough stand-in for a hot or concentrated bath, and its own entropy is counted in the energy. Bringing molecules together costs a gas's entropy here, so a barrier from the separate reactants probably grows too fast with temperature, by roughly 15 kJ/mol in 100 K, and these rates give no reliable activation energy."}, "known_errors": "These calculations missed their check against measurements, in every method. On 31 measured rates of molecules in water, ωB97M-V's barriers are 13 kJ/mol (17%) off on average, which is over a hundredfold in rate. It orders 49 of 53 clearly different pairs of molecules' rates rightly, but its differences are about as far off as the measured ones are large. Against 19 etch rates of Si, Ge and their compounds, each taken as one site's barrier, it's 27 kJ/mol (30%) off, and orders only 16 of 21 clear pairs rightly, so it doesn't predict selectivities. Its 22 activation energies are 30 kJ/mol (51%) too low on average. No molecule tested an oxidation, fluoride's attack on Si, or any bond of Si or Ge but Si–O, and nothing tested HfO₂, ZrO₂, a low-k film or any III–V compound but AlN. For Si–Si and Si–H bonds, ωB97M-V's barriers are 4 kJ/mol (5%) off on average against five etch rates of silicon, in baths with no oxidant. In our own tests, three new searches in place of the one, with an earlier and less thorough way of following them up, moved 102 barriers by 4 kJ/mol (6%) on average, 13 of them by over 10, and by at most 26. Converging and vibrating the structures again in a triple-zeta basis on every atom moved 21 smaller cases' barriers by 1.2 kJ/mol (1.4%) on average, and by at most 4. The forces leave out the grid's response. Adding it, on a finer grid, moved 34 structures' free energies by 0.3 kJ/mol on average (0.4% of a typical barrier), and by at most 3.", "separate_reactants": {"about": "The zero of every level is the cluster alone at 1 mol/L, and the etchant together with its waters at 1 mol/L, each in the continuum.", "cluster": {"centre": "Si2", "centre's_charge": 1.24, "centre's_neighbours": [{"atoms": "Si2–H6", "group": "H, which leaves", "length_ang": 1.483, "bond_order": 0.9, "charge": -0.2}, {"atoms": "Si2–N1", "group": "NH₂", "length_ang": 1.726, "bond_order": 0.84, "charge": -1.06, "hydrogen_bonds_accepted": 0, "angle_from_the_leaving_atom": 106}, {"atoms": "Si2–N3", "group": "NH₂", "length_ang": 1.726, "bond_order": 0.84, "charge": -1.06, "hydrogen_bonds_accepted": 0, "angle_from_the_leaving_atom": 106}, {"atoms": "Si2–H7", "group": "H", "length_ang": 1.483, "bond_order": 0.9, "charge": -0.2, "angle_from_the_leaving_atom": 113}], "highest_filled_eV": -9.402, "lowest_empty_eV": 1.186}, "etchant_with_its_waters": {"molecules": "F⁻ + 3 H₂O", "highest_filled_eV": -11.043, "imaginary_modes_counted_as_real_per_cm": ["44i"]}}, "mechanism": "associative: the centre takes a new group, and the bond breaks afterwards", "lowest_path_found": [{"point": "the reactants' complex", "molecules": "SiH₆N₂ + F⁻ + 3 H₂O", "free_energy_at_25_C_kJ_per_mol": {"ωB97M-V": 33.1, "PBE0-D3(BJ)": 28.4, "r²SCAN-D4": 25.8, "LC-ωPBE-D3(BJ)": 33.9, "CCSD(T)": 35.0, "ωB97M-V in C-PCM": 39.7}, "energy_without_thermal_terms_by_ωB97M-V_kJ_per_mol": -33.5, "centre": "Si2", "centre's_charge": 1.26, "centre's_neighbours": [{"atoms": "Si2–H4", "group": "H, which leaves", "length_ang": 1.487, "bond_order": 0.88, "charge": -0.2}, {"atoms": "Si2–N1", "group": "NH₂", "length_ang": 1.731, "bond_order": 0.81, "charge": -1.02, "hydrogen_bonds_accepted": 1, "angle_from_the_leaving_atom": 105}, {"atoms": "Si2–N3", "group": "NH₂", "length_ang": 1.729, "bond_order": 0.82, "charge": -1.02, "hydrogen_bonds_accepted": 1, "angle_from_the_leaving_atom": 116}, {"atoms": "Si2–H11", "group": "H", "length_ang": 1.487, "bond_order": 0.88, "charge": -0.2, "angle_from_the_leaving_atom": 109}], "imaginary_modes_counted_as_real_per_cm": ["48i"]}, {"point": "saddle 1", "what": "Between the two ends of its descents, Si2–O6 forms, H15 moves from O6 to F5 and H17 moves from O7 to N1.", "unstable_mode_per_cm": "1030i", "that_mode_mostly_changes": ["N1–H17", "O7–H17"], "free_energy_at_25_C_kJ_per_mol": {"ωB97M-V": 88.9, "PBE0-D3(BJ)": 77.8, "r²SCAN-D4": 70.2, "LC-ωPBE-D3(BJ)": 84.6, "CCSD(T)": 95.0, "ωB97M-V in C-PCM": 82.9}, "energy_without_thermal_terms_by_ωB97M-V_kJ_per_mol": 38.5, "centre": "Si2", "centre's_charge": 1.26, "centre's_neighbours": [{"atoms": "Si2–H4", "group": "H, which leaves", "length_ang": 1.493, "bond_order": 0.84, "charge": -0.25}, {"atoms": "Si2–N1", "group": "NH₂", "length_ang": 1.892, "bond_order": 0.55, "charge": -0.89, "hydrogen_bonds_accepted": 1, "angle_from_the_leaving_atom": 95}, {"atoms": "Si2–N3", "group": "NH₂", "length_ang": 1.728, "bond_order": 0.82, "charge": -1.05, "hydrogen_bonds_accepted": 0, "angle_from_the_leaving_atom": 121}, {"atoms": "Si2–O6", "group": "OH₂", "length_ang": 1.937, "bond_order": 0.4, "charge": -0.8, "hydrogen_bonds_accepted": 0, "angle_from_the_leaving_atom": 85}, {"atoms": "Si2–H11", "group": "H", "length_ang": 1.494, "bond_order": 0.83, "charge": -0.25, "angle_from_the_leaving_atom": 116}], "other_changing_bonds": [{"atoms": "N1–H17", "length_ang": 1.305, "bond_order": 0.44}, {"atoms": "F5–H15", "length_ang": 1.149, "bond_order": 0.4}, {"atoms": "O6–H15", "length_ang": 1.2, "bond_order": 0.44}, {"atoms": "O7–H17", "length_ang": 1.212, "bond_order": 0.43}]}, {"point": "intermediate 1", "what": "an adduct", "molecules": "SiH₈N₂O + F⁻ + 2 H₂O", "free_energy_at_25_C_kJ_per_mol": {"ωB97M-V": 8.3, "PBE0-D3(BJ)": 7.9, "r²SCAN-D4": 1.7, "LC-ωPBE-D3(BJ)": 10.9, "CCSD(T)": 11.6, "ωB97M-V in C-PCM": 10.1}, "energy_without_thermal_terms_by_ωB97M-V_kJ_per_mol": -62.9, "centre": "Si2", "centre's_charge": 1.28, "centre's_neighbours": [{"atoms": "Si2–H4", "group": "H, which leaves", "length_ang": 1.485, "bond_order": 0.86, "charge": -0.23}, {"atoms": "Si2–N1", "group": "NH₃", "length_ang": 2.27, "bond_order": 0.28, "charge": -0.79, "hydrogen_bonds_accepted": 0, "angle_from_the_leaving_atom": 81}, {"atoms": "Si2–N3", "group": "NH₂", "length_ang": 1.751, "bond_order": 0.76, "charge": -1.02, "hydrogen_bonds_accepted": 1, "angle_from_the_leaving_atom": 121}, {"atoms": "Si2–O7", "group": "OH", "length_ang": 1.708, "bond_order": 0.66, "charge": -0.99, "hydrogen_bonds_accepted": 0, "angle_from_the_leaving_atom": 97}, {"atoms": "Si2–H11", "group": "H", "length_ang": 1.487, "bond_order": 0.85, "charge": -0.24, "angle_from_the_leaving_atom": 117}], "imaginary_modes_counted_as_real_per_cm": ["13i"]}, {"point": "saddle 2", "what": "Between the two ends of its descents, Si2–F5 forms.", "unstable_mode_per_cm": "133i", "that_mode_mostly_changes": ["Si2–F5"], "free_energy_at_25_C_kJ_per_mol": {"ωB97M-V": 62.5, "PBE0-D3(BJ)": 64.2, "r²SCAN-D4": 56.2, "LC-ωPBE-D3(BJ)": 66.1, "CCSD(T)": 69.3, "ωB97M-V in C-PCM": 64.3}, "energy_without_thermal_terms_by_ωB97M-V_kJ_per_mol": -10.2, "centre": "Si2", "centre's_charge": 1.29, "centre's_neighbours": [{"atoms": "Si2–H4", "group": "H, which leaves", "length_ang": 1.489, "bond_order": 0.81, "charge": -0.26}, {"atoms": "Si2–N1", "group": "NH₂", "length_ang": 1.811, "bond_order": 0.65, "charge": -1.01, "hydrogen_bonds_accepted": 1, "angle_from_the_leaving_atom": 103}, {"atoms": "Si2–N3", "group": "NH₃", "length_ang": 2.082, "bond_order": 0.38, "charge": -0.76, "hydrogen_bonds_accepted": 0, "angle_from_the_leaving_atom": 85}, {"atoms": "Si2–F5", "group": "F", "length_ang": 2.372, "bond_order": 0.16, "charge": -0.75, "hydrogen_bonds_accepted": 1, "angle_from_the_leaving_atom": 76}, {"atoms": "Si2–O6", "group": "OH", "length_ang": 1.754, "bond_order": 0.6, "charge": -0.97, "hydrogen_bonds_accepted": 0, "angle_from_the_leaving_atom": 92}, {"atoms": "Si2–H11", "group": "H", "length_ang": 1.496, "bond_order": 0.81, "charge": -0.27, "angle_from_the_leaving_atom": 150}]}, {"point": "intermediate 2", "what": "an adduct", "molecules": "SiH₈N₂OF⁻ + 2 H₂O", "free_energy_at_25_C_kJ_per_mol": {"ωB97M-V": 33.5, "PBE0-D3(BJ)": 36.4, "r²SCAN-D4": 24.2, "LC-ωPBE-D3(BJ)": 40.3, "CCSD(T)": 38.7, "ωB97M-V in C-PCM": 33.9}, "energy_without_thermal_terms_by_ωB97M-V_kJ_per_mol": -44.5, "centre": "Si2", "centre's_charge": 1.33, "centre's_neighbours": [{"atoms": "Si2–H4", "group": "H, which leaves", "length_ang": 1.521, "bond_order": 0.74, "charge": -0.32}, {"atoms": "Si2–N1", "group": "NH₃", "length_ang": 2.143, "bond_order": 0.33, "charge": -0.76, "hydrogen_bonds_accepted": 0, "angle_from_the_leaving_atom": 84}, {"atoms": "Si2–N3", "group": "NH₂", "length_ang": 1.852, "bond_order": 0.59, "charge": -0.99, "hydrogen_bonds_accepted": 1, "angle_from_the_leaving_atom": 96}, {"atoms": "Si2–F5", "group": "F", "length_ang": 1.819, "bond_order": 0.39, "charge": -0.66, "hydrogen_bonds_accepted": 1, "angle_from_the_leaving_atom": 88}, {"atoms": "Si2–O6", "group": "OH", "length_ang": 1.782, "bond_order": 0.56, "charge": -0.98, "hydrogen_bonds_accepted": 0, "angle_from_the_leaving_atom": 93}, {"atoms": "Si2–H11", "group": "H", "length_ang": 1.519, "bond_order": 0.75, "charge": -0.31, "angle_from_the_leaving_atom": 166}]}, {"point": "saddle 3", "what": "Between the two ends of its descents, Si2–H4 breaks.", "unstable_mode_per_cm": "492i", "that_mode_mostly_changes": ["Si2–H4"], "free_energy_at_25_C_kJ_per_mol": {"ωB97M-V": 80.2, "PBE0-D3(BJ)": 79.6, "r²SCAN-D4": 68.9, "LC-ωPBE-D3(BJ)": 87.2, "CCSD(T)": 91.7, "ωB97M-V in C-PCM": 79.4}, "energy_without_thermal_terms_by_ωB97M-V_kJ_per_mol": 14.2, "centre": "Si2", "centre's_charge": 1.5, "centre's_neighbours": [{"atoms": "Si2–H4", "group": "H, which leaves", "length_ang": 2.282, "bond_order": 0.27, "charge": -0.54}, {"atoms": "Si2–N1", "group": "NH₃", "length_ang": 2.029, "bond_order": 0.4, "charge": -0.77, "hydrogen_bonds_accepted": 0, "angle_from_the_leaving_atom": 87}, {"atoms": "Si2–N3", "group": "NH₂", "length_ang": 1.786, "bond_order": 0.67, "charge": -1.01, "hydrogen_bonds_accepted": 1, "angle_from_the_leaving_atom": 175}, {"atoms": "Si2–F5", "group": "F", "length_ang": 1.722, "bond_order": 0.48, "charge": -0.66, "hydrogen_bonds_accepted": 0, "angle_from_the_leaving_atom": 88}, {"atoms": "Si2–O6", "group": "OH", "length_ang": 1.714, "bond_order": 0.63, "charge": -0.96, "hydrogen_bonds_accepted": 0, "angle_from_the_leaving_atom": 75}, {"atoms": "Si2–H11", "group": "H", "length_ang": 1.49, "bond_order": 0.8, "charge": -0.26, "angle_from_the_leaving_atom": 77}]}, {"point": "intermediate 3", "what": "an intermediate with the bond broken and a new group on the centre", "molecules": "SiH₇N₂OF + H⁻ + 2 H₂O", "free_energy_at_25_C_kJ_per_mol": {"ωB97M-V": 29.2, "PBE0-D3(BJ)": 28.7, "r²SCAN-D4": 14.4, "LC-ωPBE-D3(BJ)": 37.1, "CCSD(T)": 37.7, "ωB97M-V in C-PCM": 23.8}, "energy_without_thermal_terms_by_ωB97M-V_kJ_per_mol": -44.8, "centre": "Si2", "centre's_charge": 1.61, "centre's_neighbours": [{"atoms": "Si2–H4", "group": "H, which leaves", "length_ang": 3.71, "bond_order": 0, "charge": -0.64}, {"atoms": "Si2–N1", "group": "NH₃", "length_ang": 2.063, "bond_order": 0.38, "charge": -0.78, "hydrogen_bonds_accepted": 0, "angle_from_the_leaving_atom": 58}, {"atoms": "Si2–N3", "group": "NH₂", "length_ang": 1.743, "bond_order": 0.76, "charge": -1.03, "hydrogen_bonds_accepted": 1, "angle_from_the_leaving_atom": 111}, {"atoms": "Si2–F5", "group": "F", "length_ang": 1.713, "bond_order": 0.48, "charge": -0.67, "hydrogen_bonds_accepted": 0, "angle_from_the_leaving_atom": 125}, {"atoms": "Si2–O6", "group": "OH", "length_ang": 1.658, "bond_order": 0.75, "charge": -0.96, "hydrogen_bonds_accepted": 0, "angle_from_the_leaving_atom": 33}, {"atoms": "Si2–H11", "group": "H", "length_ang": 1.485, "bond_order": 0.81, "charge": -0.26, "angle_from_the_leaving_atom": 113}]}, {"point": "saddle 4", "what": "Between the two ends of its descents, Si2–N1 breaks and H18 moves from O6 to H4.", "unstable_mode_per_cm": "1320i", "that_mode_mostly_changes": ["H4–H18", "O6–H18"], "free_energy_at_25_C_kJ_per_mol": {"ωB97M-V": 37.6, "PBE0-D3(BJ)": 34.1, "r²SCAN-D4": 15.3, "LC-ωPBE-D3(BJ)": 45.2, "CCSD(T)": 47.3, "ωB97M-V in C-PCM": 36.0}, "energy_without_thermal_terms_by_ωB97M-V_kJ_per_mol": -30.0, "centre": "Si2", "centre's_charge": 1.59, "centre's_neighbours": [{"atoms": "Si2–H4", "group": "H₂, which leaves", "length_ang": 3.5, "bond_order": 0, "charge": -0.48}, {"atoms": "Si2–N1", "group": "NH₃", "length_ang": 2.102, "bond_order": 0.35, "charge": -0.78, "hydrogen_bonds_accepted": 0, "angle_from_the_leaving_atom": 60}, {"atoms": "Si2–N3", "group": "NH₂", "length_ang": 1.759, "bond_order": 0.72, "charge": -1.02, "hydrogen_bonds_accepted": 1, "angle_from_the_leaving_atom": 112}, {"atoms": "Si2–F5", "group": "F", "length_ang": 1.728, "bond_order": 0.47, "charge": -0.67, "hydrogen_bonds_accepted": 0, "angle_from_the_leaving_atom": 126}, {"atoms": "Si2–O6", "group": "OH", "length_ang": 1.63, "bond_order": 0.85, "charge": -1.05, "hydrogen_bonds_accepted": 0, "angle_from_the_leaving_atom": 31}, {"atoms": "Si2–H11", "group": "H", "length_ang": 1.489, "bond_order": 0.8, "charge": -0.27, "angle_from_the_leaving_atom": 114}], "other_changing_bonds": [{"atoms": "H4–H18", "length_ang": 1.053, "bond_order": 0.48}, {"atoms": "O6–H18", "length_ang": 1.202, "bond_order": 0.42}]}, {"point": "the products' complex", "molecules": "SiH₆N₂OF⁻ + H₂ + 2 H₂O", "free_energy_at_25_C_kJ_per_mol": {"ωB97M-V": -48.7, "PBE0-D3(BJ)": -40.4, "r²SCAN-D4": -60.7, "LC-ωPBE-D3(BJ)": -39.3, "CCSD(T)": -46.7, "ωB97M-V in C-PCM": -44.7}, "energy_without_thermal_terms_by_ωB97M-V_kJ_per_mol": -101.1, "centre": "Si2", "centre's_charge": 1.58, "centre's_neighbours": [{"atoms": "Si2–H4", "group": "H₂, which leaves", "length_ang": 4.657, "bond_order": 0, "charge": 0.0}, {"atoms": "Si2–N1", "group": "NH₃", "length_ang": 2.212, "bond_order": 0.29, "charge": -0.78, "hydrogen_bonds_accepted": 0}, {"atoms": "Si2–N3", "group": "NH₂", "length_ang": 1.762, "bond_order": 0.71, "charge": -1.03, "hydrogen_bonds_accepted": 1}, {"atoms": "Si2–F5", "group": "F", "length_ang": 1.732, "bond_order": 0.47, "charge": -0.68, "hydrogen_bonds_accepted": 0}, {"atoms": "Si2–O6", "group": "O", "length_ang": 1.603, "bond_order": 0.96, "charge": -1.16, "hydrogen_bonds_accepted": 1}, {"atoms": "Si2–H11", "group": "H", "length_ang": 1.491, "bond_order": 0.8, "charge": -0.28}], "imaginary_modes_counted_as_real_per_cm": ["44i"]}], "barrier": {"at_25_C_kJ_per_mol": {"ωB97M-V": 88.9, "PBE0-D3(BJ)": 79.6, "r²SCAN-D4": 70.2, "LC-ωPBE-D3(BJ)": 87.2, "CCSD(T)": 95.0, "ωB97M-V in C-PCM": 82.9}, "range_over_the_methods_kJ_per_mol": 24.8, "that_range_as_percent_of_ωB97M-V's_barrier": 28, "by_ωB97M-V_it_runs": "from the separate reactants to saddle 1", "its_parts_by_ωB97M-V_kJ_per_mol": {"energy_in_a_vacuum": 4.9, "the_continuum": 33.6, "zero_point_energy": -4.4, "thermal_enthalpy": -4.9, "minus_T_times_entropy": 59.7}, "the_same_rise_by_the_structures'_B3LYP-D4_kJ_per_mol": 89.0}, "rates": [{"celsius": 25, "barrier_by_ωB97M-V_kJ_per_mol": 88.9, "log10_of_the_rate_per_second_with_1_mol_per_L_of_etchant": {"ωB97M-V": -2.8, "PBE0-D3(BJ)": -1.2, "r²SCAN-D4": 0.5, "LC-ωPBE-D3(BJ)": -2.5, "CCSD(T)": -3.8, "ωB97M-V in C-PCM": -1.7}, "log10_of_the_dilute_rate_constant_from_the_separate_reactants_by_ωB97M-V_L_per_mol_s": -2.8}, {"celsius": 80, "barrier_by_ωB97M-V_kJ_per_mol": 99.8, "log10_of_the_rate_per_second_with_1_mol_per_L_of_etchant": {"ωB97M-V": -1.9, "PBE0-D3(BJ)": -0.5, "r²SCAN-D4": 0.9, "LC-ωPBE-D3(BJ)": -1.6, "CCSD(T)": -2.8, "ωB97M-V in C-PCM": -1.0}}], "another_path": {"mechanism": "associative: the centre takes a new group, and the bond breaks afterwards", "points": ["the reactants' complex", {"point": "saddle 5", "what": "Between the two ends of its descents, Si2–F5 forms.", "unstable_mode_per_cm": "110i", "that_mode_mostly_changes": ["Si2–F5"], "free_energy_at_25_C_kJ_per_mol": {"ωB97M-V": 44.1, "PBE0-D3(BJ)": 46.1, "r²SCAN-D4": 38.7, "LC-ωPBE-D3(BJ)": 49.2, "CCSD(T)": 48.8, "ωB97M-V in C-PCM": 45.5}, "energy_without_thermal_terms_by_ωB97M-V_kJ_per_mol": -20.5, "centre": "Si2", "centre's_charge": 1.24, "centre's_neighbours": [{"atoms": "Si2–H4", "group": "H, which leaves", "length_ang": 1.482, "bond_order": 0.86, "charge": -0.22}, {"atoms": "Si2–N1", "group": "NH₂", "length_ang": 1.755, "bond_order": 0.75, "charge": -1.0, "hydrogen_bonds_accepted": 1, "angle_from_the_leaving_atom": 115}, {"atoms": "Si2–N3", "group": "NH₂", "length_ang": 1.723, "bond_order": 0.85, "charge": -1.04, "hydrogen_bonds_accepted": 0, "angle_from_the_leaving_atom": 114}, {"atoms": "Si2–F5", "group": "F", "length_ang": 2.36, "bond_order": 0.14, "charge": -0.69, "hydrogen_bonds_accepted": 2, "angle_from_the_leaving_atom": 77}, {"atoms": "Si2–H11", "group": "H", "length_ang": 1.506, "bond_order": 0.86, "charge": -0.24, "angle_from_the_leaving_atom": 104}], "other_imaginary_modes_counted_as_real_per_cm": ["5i"]}, {"point": "intermediate 4", "what": "an adduct", "molecules": "SiH₆N₂F⁻ + 3 H₂O", "free_energy_at_25_C_kJ_per_mol": {"ωB97M-V": 37.6, "PBE0-D3(BJ)": 36.4, "r²SCAN-D4": 29.1, "LC-ωPBE-D3(BJ)": 44.9, "CCSD(T)": 37.8, "ωB97M-V in C-PCM": 34.6}, "energy_without_thermal_terms_by_ωB97M-V_kJ_per_mol": -41.1, "centre": "Si2", "centre's_charge": 1.29, "centre's_neighbours": [{"atoms": "Si2–H4", "group": "H, which leaves", "length_ang": 1.55, "bond_order": 0.77, "charge": -0.32}, {"atoms": "Si2–N1", "group": "NH₂", "length_ang": 1.767, "bond_order": 0.75, "charge": -1.0, "hydrogen_bonds_accepted": 1, "angle_from_the_leaving_atom": 92}, {"atoms": "Si2–N3", "group": "NH₂", "length_ang": 1.778, "bond_order": 0.73, "charge": -0.99, "hydrogen_bonds_accepted": 1, "angle_from_the_leaving_atom": 92}, {"atoms": "Si2–F5", "group": "F", "length_ang": 1.836, "bond_order": 0.35, "charge": -0.67, "hydrogen_bonds_accepted": 1, "angle_from_the_leaving_atom": 177}, {"atoms": "Si2–H11", "group": "H", "length_ang": 1.502, "bond_order": 0.83, "charge": -0.26, "angle_from_the_leaving_atom": 96}]}, {"point": "saddle 6", "what": "Between the two ends of its descents, Si2–H4 breaks and H19 moves from O8 to H4.", "unstable_mode_per_cm": "580i", "that_mode_mostly_changes": ["O8–H19", "Si2–H4", "H4–H19"], "free_energy_at_25_C_kJ_per_mol": {"ωB97M-V": 98.7, "PBE0-D3(BJ)": 91.2, "r²SCAN-D4": 76.0, "LC-ωPBE-D3(BJ)": 104.9, "CCSD(T)": 104.8, "ωB97M-V in C-PCM": 95.1}, "energy_without_thermal_terms_by_ωB97M-V_kJ_per_mol": 38.1, "centre": "Si2", "centre's_charge": 1.54, "centre's_neighbours": [{"atoms": "Si2–H4", "group": "H₂, which leaves", "length_ang": 2.038, "bond_order": 0.2, "charge": -0.26}, {"atoms": "Si2–N1", "group": "NH₂", "length_ang": 1.713, "bond_order": 0.83, "charge": -1.05, "hydrogen_bonds_accepted": 0, "angle_from_the_leaving_atom": 85}, {"atoms": "Si2–N3", "group": "NH₂", "length_ang": 1.74, "bond_order": 0.75, "charge": -1.03, "hydrogen_bonds_accepted": 1, "angle_from_the_leaving_atom": 83}, {"atoms": "Si2–F5", "group": "F", "length_ang": 1.672, "bond_order": 0.53, "charge": -0.64, "hydrogen_bonds_accepted": 0, "angle_from_the_leaving_atom": 176}, {"atoms": "Si2–H11", "group": "H", "length_ang": 1.478, "bond_order": 0.82, "charge": -0.23, "angle_from_the_leaving_atom": 78}], "other_changing_bonds": [{"atoms": "H4–H19", "length_ang": 0.922, "bond_order": 0.58}, {"atoms": "O8–H19", "length_ang": 1.378, "bond_order": 0.3}]}, "the products' complex"], "barrier_at_25_C_kJ_per_mol": {"ωB97M-V": 98.7, "PBE0-D3(BJ)": 91.2, "r²SCAN-D4": 76.0, "LC-ωPBE-D3(BJ)": 104.9, "CCSD(T)": 104.8, "ωB97M-V in C-PCM": 95.1}}, "other_minima": [{"point": "intermediate 5", "what": "an adduct", "molecules": "SiH₈N₂O + F⁻ + 2 H₂O", "free_energy_at_25_C_kJ_per_mol": {"ωB97M-V": 26.6, "PBE0-D3(BJ)": 20.9, "r²SCAN-D4": 12.6, "LC-ωPBE-D3(BJ)": 24.9, "CCSD(T)": 29.5, "ωB97M-V in C-PCM": 31.5}, "energy_without_thermal_terms_by_ωB97M-V_kJ_per_mol": -53.9, "centre": "Si2", "centre's_charge": 1.27, "centre's_neighbours": [{"atoms": "Si2–H4", "group": "H, which leaves", "length_ang": 1.492, "bond_order": 0.84, "charge": -0.24}, {"atoms": "Si2–N1", "group": "NH₃", "length_ang": 1.988, "bond_order": 0.44, "charge": -0.78, "hydrogen_bonds_accepted": 0, "angle_from_the_leaving_atom": 90}, {"atoms": "Si2–N3", "group": "NH₃", "length_ang": 2.086, "bond_order": 0.37, "charge": -0.77, "hydrogen_bonds_accepted": 0, "angle_from_the_leaving_atom": 86}, {"atoms": "Si2–O6", "group": "O", "length_ang": 1.605, "bond_order": 0.94, "charge": -1.1, "hydrogen_bonds_accepted": 2, "angle_from_the_leaving_atom": 122}, {"atoms": "Si2–H11", "group": "H", "length_ang": 1.492, "bond_order": 0.83, "charge": -0.25, "angle_from_the_leaving_atom": 115}]}], "net_reaction": {"about": "That bond's reaction with the neutral reagent, between separate molecules in the continuum with no explicit water, each at 1 mol/L but for water, which is pure. Against eight measured equilibria, ωB97M-V's net reactions are 28 kJ/mol (109%) too favourable for the four in which HF replaces a borate's OH, and 6 (47%) off on average for the rest. Against the NBS tables (Wagman et al., J. Phys. Chem. Ref. Data 11, Suppl. 2, 1982), ωB97M-V in SMD hydrates a lone HF 14 kJ/mol (43%) too weakly, and a water 4 kJ/mol (16%) too strongly, which by itself makes the side with HF too high.", "smiles": "F + N[SiH2]N >> N[SiH](N)F + [H][H]", "free_energy_at_25_C_kJ_per_mol": {"ωB97M-V": -131.6, "PBE0-D3(BJ)": -122.5, "r²SCAN-D4": -139.0, "LC-ωPBE-D3(BJ)": -127.2, "CCSD(T)": -130.3, "ωB97M-V in C-PCM": -135.6}, "energy_without_thermal_terms_by_ωB97M-V_kJ_per_mol": -128.3}, "other_saddles_or_held_points": {"about": "These are the structures' own B3LYP-D4 energies, with no thermal terms, above the reactants' complex. None is on the paths above.", "list": [{"between": ["intermediate 5", "intermediate 1"], "is_a_saddle": true, "energy_kJ_per_mol": 22.9, "changing_bonds_ang": ["N–H 1.28", "O–H 1.24", "O–H 1.72"]}, {"between": ["the products' complex", "an intermediate with the bond broken and a new group on the centre"], "is_a_saddle": true, "energy_kJ_per_mol": 49.8, "changing_bonds_ang": ["H–H 1.04", "O–H 1.22"]}, {"between": ["intermediate 5", "an adduct"], "is_a_saddle": true, "energy_kJ_per_mol": 50.2, "changing_bonds_ang": ["Si–F 2.33"]}, {"between": ["the products' complex", "intermediate 2"], "is_a_saddle": true, "energy_kJ_per_mol": 90.2, "changing_bonds_ang": ["Si–H 2.00", "H–H 0.94", "O–H 1.34"]}, {"between": ["an intermediate with the bond broken and a new group on the centre", "an adduct"], "is_a_saddle": true, "energy_kJ_per_mol": 91.8, "changing_bonds_ang": ["Si–H 2.43"]}]}, "starts_in_the_search": 8544, "series": ["Si–H, with H or NH₂ on the centre, in which what changes is the number of NH₂ groups on the centre", "SiH(NH₂)₂–H with each etchant"], "structures_ang": {"the separate cluster": ["N -1.039 0.898 0.660", "Si 0.173 -0.319 0.486", "N 0.903 -0.648 -1.043", "H -0.781 1.881 0.574", "H -1.966 0.746 0.262", "H -0.469 -1.587 0.908", "H 1.283 0.085 1.382", "H 1.544 0.032 -1.451", "H 0.352 -1.090 -1.779"], "the reactants' complex": ["N -0.892 -1.018 -1.715", "Si 0.560 -0.182 -2.150", "N 1.291 0.385 -0.690", "H 0.117 0.870 -3.104", "F -1.054 -0.019 2.545", "O 0.811 -1.527 1.457", "O 0.492 2.058 2.489", "O -2.350 0.488 0.311", "H -1.857 -0.005 -0.383", "H -0.798 -1.886 -1.185", "H 1.610 -1.008 -2.803", "H 1.055 -0.952 0.696", "H -1.867 0.287 1.156", "H 0.816 1.125 -0.169", "H 1.370 1.704 2.287", "H 2.291 0.585 -0.718", "H -0.101 1.253 2.522", "H 0.093 -1.007 1.907", "H -1.587 -1.151 -2.452"], "saddle 1": ["N -0.333 -0.489 -1.422", "Si -0.929 -0.699 0.361", "N 0.000 0.652 0.907", "H -2.375 -0.545 0.021", "F -2.976 0.625 3.137", "O -1.572 -0.988 2.165", "O 2.176 -0.550 -1.609", "O 2.537 2.007 -0.978", "H -0.729 -1.224 -2.015", "H -0.646 0.395 -1.836", "H -0.412 -2.101 0.404", "H 0.050 0.932 1.881", "H 0.702 1.110 0.333", "H -0.877 -1.217 2.803", "H -2.278 -0.158 2.666", "H 2.404 -0.746 -2.529", "H 0.965 -0.543 -1.548", "H 1.869 2.491 -1.484", "H 2.423 1.049 -1.257"], "intermediate 1": ["N -2.819 0.492 -1.394", "Si -1.331 -0.024 0.241", "N -0.488 -0.876 -1.036", "H -2.561 -0.588 0.852", "F 2.098 0.749 1.341", "O 1.878 0.780 -1.282", "O -0.280 -0.395 1.536", "O 3.991 -0.751 2.218", "H -3.531 1.117 -1.006", "H -3.314 -0.318 -1.777", "H -1.206 1.458 0.225", "H 0.060 -1.680 -0.729", "H 3.246 -0.161 1.897", "H 3.900 -0.763 3.182", "H 0.616 0.030 1.483", "H -0.955 -1.099 -1.913", "H 1.059 0.233 -1.351", "H 2.032 0.811 -0.301", "H -2.395 0.986 -2.184"], "saddle 2": ["N -1.443 0.520 1.085", "Si -0.672 0.256 -0.532", "N 0.825 -0.797 0.461", "H 0.335 1.349 -0.605", "F 0.618 -0.260 -2.454", "O -1.802 1.163 -1.521", "O 2.656 -1.618 -1.939", "O 0.132 2.197 2.555", "H -1.532 -0.324 1.656", "H -0.473 1.578 2.024", "H -1.150 -1.096 -0.960", "H 0.468 -1.613 0.968", "H -0.128 2.061 3.478", "H 1.318 -0.211 1.141", "H 1.828 -1.087 -2.204", "H 1.522 -1.142 -0.210", "H 2.457 -2.535 -2.177", "H -2.578 0.642 -1.776", "H -2.381 0.917 1.010"], "intermediate 2": ["N -2.512 0.443 -0.648", "Si -0.727 0.016 0.459", "N 0.880 -0.212 1.350", "H -0.260 -0.584 -0.858", "F -0.155 1.627 -0.162", "O -1.454 -1.521 0.993", "O 2.822 -0.975 -0.284", "O 2.206 1.488 -1.493", "H -3.347 0.332 -0.068", "H -2.626 -0.163 -1.465", "H -1.460 0.758 1.564", "H 1.225 0.671 1.733", "H 1.335 1.589 -1.047", "H 0.766 -0.837 2.152", "H -1.228 -2.241 0.388", "H 2.048 -0.731 0.372", "H 2.466 -1.684 -0.840", "H 2.521 0.617 -1.160", "H -2.500 1.408 -0.986"], "saddle 3": ["N -1.131 -0.006 -0.603", "Si 0.859 0.208 -0.272", "N 1.121 -1.479 -0.797", "H 0.378 2.287 0.537", "F 2.526 0.554 -0.013", "O 0.544 -0.020 1.397", "O 0.420 -3.306 1.131", "O -1.982 2.749 0.414", "H -1.543 -0.765 -0.052", "H -1.624 0.859 -0.342", "H 0.842 1.057 -1.496", "H 2.095 -1.669 -1.040", "H -0.963 2.608 0.478", "H -2.091 3.409 -0.288", "H 0.683 -2.616 0.441", "H 0.559 -1.766 -1.600", "H 0.225 -2.786 1.924", "H 0.429 0.870 1.769", "H -1.347 -0.188 -1.588"], "intermediate 3": ["N -0.751 0.659 -1.177", "Si 1.289 0.679 -0.874", "N 1.249 -1.053 -1.072", "H -1.102 1.758 1.748", "F 2.995 0.692 -0.711", "O 1.071 1.345 0.629", "O 0.374 -2.112 1.468", "O -1.914 -0.517 1.539", "H -0.986 0.346 -2.124", "H -1.273 0.066 -0.521", "H 1.327 1.604 -2.035", "H 2.131 -1.508 -1.300", "H -1.601 0.453 1.675", "H -2.613 -0.654 2.195", "H 0.747 -1.769 0.619", "H 0.492 -1.498 -1.587", "H -0.453 -1.588 1.576", "H 0.154 1.495 1.029", "H -1.138 1.602 -1.078"], "saddle 4": ["N -0.804 0.998 -1.093", "Si 1.237 0.662 -0.719", "N 0.917 -1.014 -1.146", "H -0.861 1.754 1.861", "F 2.934 0.356 -0.596", "O 1.049 1.158 0.822", "O -0.031 -2.293 1.142", "O -2.136 -0.469 1.523", "H -1.035 1.974 -0.892", "H -1.065 0.828 -2.069", "H 1.446 1.677 -1.788", "H 1.725 -1.548 -1.463", "H -1.665 0.384 1.704", "H -1.410 -1.127 1.430", "H 0.371 -1.840 0.343", "H 0.123 -1.232 -1.747", "H 0.617 -2.167 1.851", "H 0.010 1.471 1.340", "H -1.421 0.428 -0.503"], "the products' complex": ["N -0.912 0.838 -0.922", "Si 1.188 0.142 -0.913", "N 0.497 -1.387 -1.451", "H -0.839 3.605 1.451", "F 2.806 -0.421 -1.170", "O 1.273 0.500 0.647", "O -0.591 -2.618 0.874", "O -0.545 -0.191 2.274", "H -0.921 1.796 -0.566", "H -1.361 0.857 -1.842", "H 1.339 1.236 -1.915", "H 1.148 -2.013 -1.925", "H 0.203 0.117 1.617", "H -0.123 -0.238 3.143", "H -0.171 -2.246 0.053", "H -0.379 -1.370 -1.969", "H -0.632 -1.835 1.469", "H -0.466 2.941 1.446", "H -1.514 0.290 -0.302"], "saddle 5": ["N 1.224 -0.598 0.148", "Si 0.094 -0.947 -1.150", "N -0.702 0.341 -1.972", "H -0.743 -2.152 -0.940", "F -1.420 -0.271 0.528", "O 1.763 2.133 0.206", "O -0.897 2.182 1.271", "O -1.499 -2.143 2.297", "H 2.115 -1.092 0.082", "H 0.859 -0.684 1.096", "H 1.065 -1.372 -2.221", "H -0.196 0.839 -2.701", "H -1.328 0.957 -1.461", "H 1.613 1.145 0.126", "H 1.745 2.458 -0.707", "H 0.013 2.302 0.930", "H -1.121 1.249 1.005", "H -1.468 -1.425 1.601", "H -1.119 -2.920 1.863"], "intermediate 4": ["N -1.482 -0.934 -0.824", "Si 0.173 -1.539 -0.687", "N 1.358 -0.810 0.419", "H -0.255 -2.588 0.371", "F 0.650 -0.238 -1.890", "O 0.593 2.368 -1.161", "O 0.549 1.554 1.562", "O -2.158 0.933 1.192", "H -1.736 -0.439 -1.678", "H 2.185 -0.404 -0.020", "H 0.676 -2.540 -1.688", "H 1.656 -1.421 1.179", "H 0.845 0.654 1.209", "H 0.607 2.278 -0.186", "H 0.607 1.434 -1.470", "H 1.143 1.762 2.299", "H -1.283 1.259 1.486", "H -1.918 0.280 0.478", "H -2.211 -1.607 -0.589"], "saddle 6": ["N 1.248 1.285 -0.041", "Si 1.754 -0.238 -0.640", "N 0.590 -1.395 -1.219", "H 1.181 -0.942 1.185", "F 2.306 0.267 -2.135", "O -1.858 0.004 -1.761", "O -2.589 0.874 0.785", "O -0.562 0.133 2.232", "H 0.615 1.358 0.751", "H 1.104 2.040 -0.709", "H 3.021 -0.770 -0.095", "H 0.263 -2.111 -0.573", "H 0.812 -1.825 -2.118", "H -2.131 0.339 -0.875", "H -1.006 -0.467 -1.587", "H -2.612 1.839 0.852", "H -1.810 0.584 1.375", "H -0.792 -0.448 2.973", "H 0.468 -0.528 1.600"], "intermediate 5": ["N 1.977 -0.307 -0.833", "Si 0.460 -0.742 0.376", "N -1.020 -1.477 1.650", "H 1.428 -1.145 1.436", "F 1.180 0.366 -3.341", "O -0.199 0.721 0.329", "O -2.239 1.550 1.692", "O -0.538 1.858 -2.081", "H 2.632 -1.092 -0.913", "H 2.519 0.485 -0.474", "H 0.058 -1.838 -0.553", "H -0.873 -2.463 1.884", "H -0.433 1.462 -1.170", "H -1.053 -0.961 2.534", "H -1.436 1.222 1.159", "H -1.952 -1.403 1.233", "H -2.286 2.500 1.513", "H 0.101 1.320 -2.629", "H 1.674 -0.056 -1.811"]}, "run_times": ["search by a learned potential (OrbMol-v2) plus a model of solvation, 2 runs (10 to 19 atoms): 170 to 1,652 s each on 16 vCPUs (AMD EPYC, Intel Xeon).", "convergence of saddles, with the descents to their ends, by B3LYP-D4 in C-PCM water, in PySCF, 11 runs (19 atoms): 232 to 473 s each on 4 vCPUs (AMD EPYC, Intel Xeon).", "relaxation of the lowest candidates by B3LYP-D4 in C-PCM water, in PySCF, 13 runs (2 to 19 atoms): 12 to 291 s each on 4 vCPUs (AMD EPYC, Intel Xeon).", "vibrations by B3LYP-D4 in C-PCM water, in PySCF, 13 runs (19 atoms): 202 to 282 s each on 16 vCPUs (AMD EPYC, Intel Xeon).", "def2-TZVPD single points in PySCF, in four functionals in SMD water, and in ωB97M-V also in C-PCM and a vacuum, 20 runs (2 to 19 atoms): 5 to 429 s each on 4 vCPUs (AMD EPYC, Intel Xeon).", "search by a learned potential (OrbMol-v2) plus a model of solvation, 4 runs (2 to 9 atoms): 11 to 226 s each on 4 vCPUs (AMD EPYC).", "vibrations by B3LYP-D4 in C-PCM water, in PySCF, 5 runs (2 to 10 atoms): 4 to 108 s each on 4 vCPUs (AMD EPYC, Intel Xeon)."]}